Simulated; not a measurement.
{"formula": "BaSrGeO4", "space_group": "P2_1/m", "property": "phonon spectrum", "method": {"name": "harmonic phonons by finite displacements in r²SCAN", "program": "Our DFT code for the forces and phonopy 4.13 for the interpolation, with our own scripts for the force constants and sums", "known_error": "In our tests of r²SCAN, 11 of 136 crystals with a measured structure had an imaginary mode, and in 7 crystals whose lowest mode was at 20i to 73i cm⁻¹, VASP's lay within 9 cm⁻¹ of it."}, "notes": ["The force constants are from frozen waves at 8 distinct wavevectors, on a superlattice that is at least 11 Å across.", "The LO–TO splitting is from Born charges and ε∞ found by perturbation theory in our DFT code with r²SCAN.", "The optical frequencies at Γ are without the shift of the longitudinal modes.", "The zone's boundary is listed only where a wave doubles the cell.", "The dispersion's lines are in the reciprocal axes of the conventional cell, and run from Γ up to the wave that doubles the primitive cell. A point with * is interpolated, which is least sure for the lowest branches, and can make a real mode imaginary. At ζ = 0 the longitudinal modes have their shift for that direction.", "A negative frequency is an imaginary one.", "Wavevectors q are in the reciprocal axes of the conventional cell.", "The remaining notes are on the crystal's structure and ground state.", "The gap in r²SCAN is typically 20 to 30% too narrow, by our tests."], "caution": "Some of these results are doubtful; see the notes after them.", "structure": {"cell": {"a": 5.833, "b": 5.937, "c": 7.264, "beta": 109}, "sites": [["Ba", "2e", 0.203, 0.25, 0.427], ["Sr", "2e", 0.3057, 0.25, 0.9656], ["Ge", "2e", 0.7445, 0.25, 0.8094], ["O", "2e", 0.9167, 0.25, 0.0578], ["O", "2e", 0.9354, 0.25, 0.6645], ["O", "4f", 0.4571, 0.5188, 0.2414]], "relaxed_in": "r²SCAN", "starting_structure": "a calculated one from the Alexandria database"}, "values": {"has_imaginary_modes": true, "most_imaginary_frequency_cm-1": -39, "most_imaginary_at": "Γ", "highest_frequency_cm-1": 785, "optical_frequencies_at_gamma_cm-1": [-39, 77, 79, 79, 86, 88, 91, 111, 128, 146, 154, 158, 166, 172, 184, 186, 201, 204, 213, 220, 229, 288, 308, 310, 331, 355, 359, 365, 384, 420, 438, 679, 682, 700, 702, 714, 727, 736, 744], "highest_longitudinal_frequency_at_gamma_cm-1": 785, "frequencies_at_zone_boundary_cm-1": {"q = (1/2, 0, 0)": [-25, 32, 63, 67, 76, 77, 85, 89, 90, 117, 119, 130, 137, 150, 158, 158, 165, 186, 194, 203, 207, 219, 220, 223, 288, 308, 317, 342, 354, 355, 367, 410, 434, 461, 679, 681, 700, 703, 734, 738, 743, 763], "q = (1/2, 0, 1/2)": [-22, -20, 42, 61, 69, 72, 90, 102, 105, 116, 122, 124, 137, 141, 148, 170, 178, 179, 195, 200, 202, 217, 219, 231, 295, 303, 316, 332, 354, 356, 388, 398, 432, 447, 680, 681, 714, 717, 723, 734, 736, 755], "q = (0, 0, 1/2)": [-19, 48, 53, 59, 63, 84, 86, 93, 103, 106, 119, 126, 130, 144, 151, 178, 182, 184, 201, 203, 203, 222, 224, 229, 293, 303, 312, 336, 355, 358, 382, 397, 443, 444, 680, 681, 707, 715, 717, 733, 737, 781], "q = (0, 1/2, 0)": [43, 43, 55, 55, 77, 77, 83, 83, 105, 105, 131, 131, 150, 150, 166, 166, 175, 175, 197, 197, 215, 215, 225, 225, 312, 312, 334, 334, 367, 367, 398, 398, 412, 412, 699, 699, 703, 703, 730, 730, 738, 738], "q = (0, 1/2, 1/2)": [50, 50, 70, 70, 82, 82, 103, 103, 117, 117, 128, 128, 136, 136, 161, 161, 170, 170, 195, 195, 218, 218, 230, 230, 321, 321, 329, 329, 365, 365, 388, 388, 415, 415, 697, 697, 703, 703, 732, 732, 747, 747], "q = (1/2, 1/2, 1/2)": [61, 61, 70, 70, 92, 92, 102, 102, 113, 113, 117, 117, 131, 131, 159, 159, 168, 168, 200, 200, 216, 216, 226, 226, 313, 313, 333, 333, 355, 355, 391, 391, 427, 427, 706, 706, 713, 713, 721, 721, 737, 737], "q = (1/2, 1/2, 0)": [62, 62, 74, 74, 82, 82, 94, 94, 105, 105, 128, 128, 144, 144, 150, 150, 174, 174, 201, 201, 212, 212, 229, 229, 310, 310, 339, 339, 348, 348, 393, 393, 429, 429, 701, 701, 706, 706, 723, 723, 747, 747]}, "dispersion_cm-1": {"(ζ, 0, 0)": {"ζ = 0": [-39, 0, 0, 0, 77, 79, 79, 88, 91, 95, 111, 128, 146, 154, 158, 167, 172, 185, 201, 204, 206, 220, 229, 244, 288, 308, 310, 331, 359, 365, 383, 384, 438, 465, 679, 682, 701, 702, 714, 736, 741, 779], "ζ = 1/4*": [-34, 20, 42, 56, 68, 80, 86, 88, 90, 103, 121, 123, 144, 152, 157, 164, 168, 190, 194, 205, 208, 213, 226, 235, 289, 307, 314, 337, 357, 360, 366, 408, 430, 466, 679, 682, 700, 703, 723, 737, 741, 773], "ζ = 1/2": [-25, 32, 63, 67, 76, 77, 85, 89, 90, 117, 119, 130, 137, 150, 158, 158, 165, 186, 194, 203, 207, 219, 220, 223, 288, 308, 317, 342, 354, 355, 367, 410, 434, 461, 679, 681, 700, 703, 734, 738, 743, 763]}, "(0, ζ, 0)": {"ζ = 0": [0, 0, 0, 19, 79, 79, 86, 88, 91, 111, 128, 132, 146, 154, 160, 167, 172, 185, 186, 204, 213, 216, 220, 229, 289, 308, 331, 355, 359, 365, 384, 389, 420, 438, 682, 700, 702, 714, 727, 731, 736, 744], "ζ = 1/4*": [17, 30, 41, 51, 75, 80, 83, 86, 104, 108, 126, 137, 146, 152, 160, 166, 170, 181, 189, 203, 212, 215, 220, 233, 299, 314, 330, 342, 362, 377, 378, 396, 417, 429, 688, 700, 702, 711, 728, 731, 736, 742], "ζ = 1/2": [43, 43, 55, 55, 77, 77, 83, 83, 105, 105, 131, 131, 150, 150, 166, 166, 175, 175, 197, 197, 215, 215, 225, 225, 312, 312, 334, 334, 367, 367, 398, 398, 412, 412, 699, 699, 703, 703, 730, 730, 738, 738]}, "(0, 0, ζ)": {"ζ = 0": [-39, 0, 0, 0, 77, 79, 79, 87, 88, 91, 111, 128, 146, 158, 167, 172, 179, 186, 201, 204, 209, 220, 222, 229, 288, 308, 310, 331, 356, 359, 384, 394, 438, 453, 679, 682, 702, 714, 718, 735, 736, 782], "ζ = 1/4*": [-30, 25, 33, 61, 69, 79, 82, 87, 87, 104, 109, 127, 145, 153, 160, 174, 180, 186, 201, 203, 208, 221, 222, 229, 290, 306, 311, 333, 356, 359, 383, 395, 440, 449, 679, 681, 704, 714, 718, 734, 737, 781], "ζ = 1/2": [-19, 48, 53, 59, 63, 84, 86, 93, 103, 106, 119, 126, 130, 144, 151, 178, 182, 184, 201, 203, 203, 222, 224, 229, 293, 303, 312, 336, 355, 358, 382, 397, 443, 444, 680, 681, 707, 715, 717, 733, 737, 781]}}, "density_of_states": {"bin_width_cm-1": 40, "percent_of_modes": [2, 10, 13, 10, 10, 11, 0, 5, 7, 5, 5, 1, 0, 0, 0, 0, 0, 10, 8, 1], "percent_imaginary": 0.5}, "mean_frequency_cm-1": null, "zero_point_energy_meV_per_atom": null, "vibrational_entropy_J_per_K_mol_atoms": null, "isochoric_heat_capacity_J_per_K_mol_atoms": null}, "ground_state": {"method": "r²SCAN", "program": "our DFT code", "energy_above_hull_meV_per_atom": 62, "magnetic_order": "none"}, "notes_on_the_results": {"notes": ["There are imaginary modes at 4 of the 8 wavevectors that were calculated. The lowest calculated mode is 39i cm⁻¹ at Γ. It has 47% of its kinetic energy on Sr and 45% on O, and moves the atoms mostly along b. O moves furthest. So the crystal would distort at 0 K, unless zero-point motion prevents it. Heat can make such a structure stable, which harmonic phonons can't show.", "The sums over the modes don't count as values, since they need every mode to be real. With every imaginary mode, which is 0.5% of all, taken as a real one of the same size, the sums over the zone give a mean frequency of 300 cm⁻¹, a zero-point energy of 55.9 meV per atom, and at 298 K an entropy of 26.5 and a heat capacity of 20.2 J/(K·mol of atoms). The lowest gap in the spectrum runs from 252 to 288 cm⁻¹.", "The remaining notes are on the crystal's structure and ground state.", "The crystal lies 62 meV per atom above another structure of this formula, one built by analogy with a form of SrPbGeO₄, in space group P2_12_12_1."]}, "run_times": {"this_property": ["Our DFT code, r²SCAN single point, 27 runs (14 atoms, 48 k-points): 17 to 21 s each on 4 vCPUs (AMD EPYC), summing to 8.7 min.", "Our DFT code, r²SCAN single point, 83 runs (28 atoms, 24 k-points): 7 to 15 s each on 16 vCPUs, summing to 15 min.", "Our DFT code, r²SCAN DFPT permittivity and Born charges with their ground state (14 atoms, 40 k-points, further k-points of its own for the field's response): 13 s on 16 vCPUs (AMD EPYC).", "phonopy, phonon spectrum and thermal properties from given force constants (14 atoms): 9 s on 4 vCPUs (Intel Xeon).", "phonopy, phonon density of states from given force constants (14 atoms): 4 s on 4 vCPUs (Intel Xeon).", "phonopy, phonon dispersion from given force constants (14 atoms): 2 s on 4 vCPUs (Intel Xeon).", "Together these used 4.7 vCPU-hours."]}}